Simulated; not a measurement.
{"formula": "Mo2C", "space_group": "Pbcn", "property": "dilute substitutional solute", "of": {"solute": "Sr", "on_the_site_of": "Mo"}, "method": {"name": "r²SCAN supercell, relaxed in a fixed cell and corrected for its strain", "program": "dft", "known_error": "In pure non-magnetic metals, plain r²SCAN missed 22 measured heats of solution by 0.13 eV on average and up to 0.5, 32 changes of volume by 0.6 Å³ and up to 3.8, with transition metals' the worst, and 18 bindings with a vacancy by 0.07 eV and up to 0.2, and all three heats at saturation were 0.3 to 0.7 eV too high; no compound was checked."}, "notes": ["One atom of Sr took the place of one of Mo in a supercell of 48 atoms that repeats every 9.3 Å, and the atoms were relaxed in the fixed cell.", "No site between the atoms was calculated. Each relaxation kept its starting symmetry, so a lower form with less would have been missed. Zero-point motion and the entropy of vibrations are left out."], "caution": "Some of these results are doubtful; see the notes after them.", "structure": {"cell": {"a": 4.721, "b": 6.053, "c": 5.211}, "sites": [["Mo", "8d", 0.2456, 0.1223, 0.0797], ["C", "4c", 0, 0.3778, 0.25]], "relaxed_in": "r²SCAN", "starting_structure": "a calculated one from the Materials Project"}, "values": {"replaces": "Mo", "heat_of_solution_from_its_element_eV": 3.77, "chemical_potential_of_the_replaced_atom_for_that_heat_from_its_element_eV": -0.08, "heat_of_solution_at_saturation_eV": 3.8, "change_of_volume_Å3_per_solute_atom": 11.6}, "ground_state": {"method": "r²SCAN", "program": "dft", "energy_above_hull_meV_per_atom": 0, "magnetic_order": "none"}, "notes_on_the_results": {"notes": ["Its heat of solution on Mo is 3.77 eV, counted from fcc Sr (space group Fm-3m, ferromagnetic in r²SCAN, unlike the real metal; the moments lower it by about 8 meV per atom). That is for the growth of the host that favours the solute most, with a chemical potential, counted from the element at 0 K, of −0.08 eV for Mo, in equilibrium with solid MoC from the Materials Project. At saturation the heat on Mo is 3.80 eV, with chemical potentials, counted from the elements at 0 K, of 0.00 eV for Sr and −0.06 eV for Mo, in equilibrium with elemental Sr and solid Sr₂C₃ from our own calculations. That heat depends on how stable solid Sr₂C₃ really is, for which only a predicted structure was used. The higher that is, the less dissolves there. The other elements' sites weren't calculated, and may be cheaper.", "Relaxing moves the nearest atoms: 3 C by 0.20 Å outwards on average. By the cell's stress and the host's bulk modulus, each atom of Sr would swell the crystal by 11.6 Å³, or 93% of a mean atom's volume. For the fixed cell's strain, 0.14 eV has been taken off its energy there. For so large a misfit, larger cells changed the heats by up to 0.2 eV in our tests. No moment was put on the solute."]}, "run_times": {"this_property": ["Choice of a supercell: 1 s on 16 vCPUs (Intel Xeon).", "r²SCAN single point (12 atoms, 1,024 k-points): 49 s on 4 vCPUs (Intel Xeon Platinum 8259CL).", "r²SCAN single point, 4 runs: from 7 s (12 atoms, 1,024 k-points) to 4.6 min (48 atoms, 256 k-points) on 16 vCPUs (AMD EPYC), summing to 5.8 min.", "r²SCAN relaxation in a fixed cell, 2 runs (48 atoms, 3×3×3 k-mesh): 55 s (7 steps) and 55 s (5 steps) on 16 vCPUs (AMD EPYC).", "Together these used 2.1 vCPU-hours.", "Its runs, timed or not, include those on the perfect crystal, but not any shared ones behind its elements' energies and its competing phases."]}}